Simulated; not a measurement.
{"formula": "YBi2InO6", "space_group": "P2_1/c", "property": "phonon spectrum", "method": {"name": "harmonic phonons by finite displacements in r²SCAN", "program": "The DFT code for the forces and phonopy 4.13 for the interpolation, with our own scripts for the force constants and sums", "known_error": "In our tests of r²SCAN on insulators without moments, the highest optical frequency at Γ, without any longitudinal shift, was typically 1.3% from the measured one (91 crystals) and the entropy at 298 K 1.2% (62), with nine in ten within about 6 and 4%, but one soft polar mode was 30% too low."}, "notes": ["The force constants are from frozen waves at 8 distinct wavevectors, on a superlattice that is at least 11 Å across.", "The LO–TO splitting is from Born charges and ε∞ found by perturbation theory with r²SCAN.", "The optical frequencies at Γ are without the shift of the longitudinal modes.", "The sums over the modes are given whether or not the crystal survives to each temperature, and leave out anharmonicity and thermal expansion.", "An instability between the calculated wavevectors could be missed, as could a weak one to a uniform strain.", "The Debye temperature is that of a Debye spectrum with the same mean frequency, and can lie far from the usual one, which rests on the sound waves.", "The dispersion's lines are in the reciprocal axes of the conventional cell, and run from Γ up to the wave that doubles the primitive cell. A point with * is interpolated, which is least sure for the lowest branches, and can make a real mode imaginary. At ζ = 0 the longitudinal modes have their shift for that direction.", "Wavevectors q are in the reciprocal axes of the conventional cell.", "The vibrations are calculated without spin–orbit coupling, which can shift them with such heavy atoms.", "The remaining notes are on the crystal's structure and ground state.", "With spin–orbit coupling a gap in r²SCAN is usually too narrow, so it needn't be nearer the real one than the gap without."], "structure": {"cell": {"a": 5.666, "b": 6.14, "c": 10.007, "beta": 124.36}, "sites": [["Y", "2a", 0, 0, 0], ["Bi", "4e", 0.2351, 0.0351, 0.7475], ["In", "2d", 0.5, 0, 0.5], ["O", "4e", 0.1117, 0.1774, 0.4399], ["O", "4e", 0.2729, 0.6872, 0.4354], ["O", "4e", 0.3957, 0.0491, 0.2554]], "relaxed_in": "r²SCAN", "starting_structure": "a calculated one from the Alexandria database"}, "values": {"has_imaginary_modes": false, "highest_frequency_cm-1": 601, "optical_frequencies_at_gamma_cm-1": [68, 72, 74, 75, 79, 86, 93, 100, 110, 113, 118, 125, 127, 135, 146, 163, 178, 180, 189, 204, 206, 208, 213, 214, 218, 220, 227, 239, 254, 254, 260, 263, 281, 312, 335, 342, 358, 364, 373, 386, 396, 397, 403, 406, 422, 429, 430, 436, 454, 459, 462, 496, 501, 527, 546, 551, 559], "highest_longitudinal_frequency_at_gamma_cm-1": 601, "frequencies_at_zone_boundary_cm-1": {"q = (1/2, 1/2, 1/2)": [34, 34, 67, 67, 76, 76, 83, 83, 86, 86, 119, 119, 122, 122, 122, 122, 128, 128, 162, 162, 182, 182, 183, 183, 190, 190, 218, 218, 238, 238, 240, 240, 258, 258, 283, 283, 340, 340, 349, 349, 376, 376, 377, 377, 405, 405, 413, 413, 424, 424, 456, 456, 468, 468, 521, 521, 556, 556, 573, 573], "q = (0, 0, 1/2)": [49, 49, 54, 54, 71, 71, 76, 76, 97, 97, 98, 98, 126, 126, 131, 131, 158, 158, 169, 169, 184, 184, 207, 207, 214, 214, 219, 219, 222, 222, 252, 252, 257, 257, 265, 265, 330, 330, 353, 353, 371, 371, 396, 396, 410, 410, 420, 420, 431, 431, 454, 454, 480, 480, 512, 512, 555, 555, 557, 557], "q = (1/2, 0, 0)": [52, 54, 60, 60, 68, 76, 77, 78, 81, 83, 85, 90, 146, 147, 153, 155, 162, 167, 168, 171, 177, 178, 182, 182, 186, 192, 192, 201, 215, 228, 242, 247, 253, 255, 258, 260, 328, 338, 341, 364, 365, 367, 374, 374, 383, 409, 416, 423, 427, 443, 450, 458, 496, 498, 517, 533, 548, 557, 574, 574], "q = (0, 1/2, 1/2)": [52, 52, 61, 61, 78, 78, 82, 82, 85, 85, 90, 90, 139, 139, 148, 148, 167, 167, 177, 177, 179, 179, 190, 190, 192, 192, 195, 195, 224, 224, 239, 239, 259, 259, 272, 272, 332, 332, 359, 359, 371, 371, 390, 390, 395, 395, 421, 421, 445, 445, 463, 463, 472, 472, 486, 486, 567, 567, 572, 572], "q = (1/2, 0, 1/2)": [52, 52, 57, 57, 68, 68, 72, 72, 88, 88, 107, 107, 112, 112, 152, 152, 156, 156, 167, 167, 171, 171, 182, 182, 187, 187, 215, 215, 224, 224, 234, 234, 249, 249, 285, 285, 341, 341, 344, 344, 366, 366, 383, 383, 395, 395, 418, 418, 434, 434, 449, 449, 499, 499, 518, 518, 562, 562, 566, 566], "q = (0, 1/2, 0)": [54, 54, 56, 56, 62, 62, 82, 82, 90, 90, 104, 104, 117, 117, 147, 147, 161, 161, 168, 168, 178, 178, 194, 194, 198, 198, 214, 214, 219, 219, 228, 228, 264, 264, 288, 288, 332, 332, 363, 363, 365, 365, 383, 383, 390, 390, 426, 426, 437, 437, 466, 466, 472, 472, 497, 497, 551, 551, 583, 583], "q = (1/2, 1/2, 0)": [62, 62, 63, 63, 81, 81, 82, 82, 88, 88, 91, 91, 120, 120, 126, 126, 157, 157, 162, 162, 167, 167, 182, 182, 203, 203, 208, 208, 231, 231, 242, 242, 262, 262, 264, 264, 349, 349, 356, 356, 369, 369, 383, 383, 400, 400, 416, 416, 433, 433, 452, 452, 482, 482, 492, 492, 570, 570, 572, 572]}, "dispersion_cm-1": {"(ζ, 0, 0)": {"ζ = 0": [0, 0, 0, 68, 72, 74, 75, 86, 92, 93, 100, 110, 113, 118, 127, 127, 135, 150, 163, 178, 182, 204, 206, 207, 210, 214, 218, 220, 227, 239, 244, 254, 254, 260, 263, 281, 312, 342, 345, 364, 373, 386, 396, 397, 403, 405, 422, 429, 430, 435, 454, 457, 462, 496, 501, 513, 546, 551, 559, 575], "ζ = 1/4*": [38, 40, 58, 65, 73, 74, 76, 81, 85, 89, 94, 99, 109, 129, 139, 140, 146, 149, 161, 179, 180, 189, 197, 200, 206, 208, 210, 216, 220, 229, 233, 243, 251, 255, 272, 275, 330, 341, 344, 354, 365, 379, 383, 390, 401, 402, 419, 428, 429, 430, 450, 453, 494, 495, 511, 516, 552, 560, 561, 571], "ζ = 1/2": [52, 54, 60, 60, 68, 76, 77, 78, 81, 83, 85, 90, 146, 147, 153, 155, 162, 167, 168, 171, 177, 178, 182, 182, 186, 192, 192, 201, 215, 228, 242, 247, 253, 255, 258, 260, 328, 338, 341, 364, 365, 367, 374, 374, 383, 409, 416, 423, 427, 443, 450, 458, 496, 498, 517, 533, 548, 557, 574, 574]}, "(0, ζ, 0)": {"ζ = 0": [0, 0, 0, 68, 72, 75, 75, 79, 86, 93, 100, 110, 113, 118, 125, 128, 140, 146, 163, 180, 189, 195, 204, 208, 208, 213, 217, 218, 220, 239, 250, 254, 260, 263, 281, 302, 335, 342, 342, 358, 364, 373, 386, 396, 402, 403, 406, 422, 430, 436, 454, 455, 459, 467, 501, 527, 546, 551, 559, 601], "ζ = 1/4*": [31, 35, 62, 67, 70, 72, 73, 81, 84, 93, 95, 102, 111, 119, 137, 142, 142, 154, 166, 177, 188, 190, 197, 199, 204, 212, 213, 217, 217, 230, 231, 245, 259, 269, 281, 303, 331, 333, 351, 362, 363, 376, 377, 389, 392, 404, 420, 424, 428, 439, 457, 458, 470, 477, 493, 508, 550, 556, 566, 596], "ζ = 1/2": [54, 54, 56, 56, 62, 62, 82, 82, 90, 90, 104, 104, 117, 117, 147, 147, 161, 161, 168, 168, 178, 178, 194, 194, 198, 198, 214, 214, 219, 219, 228, 228, 264, 264, 288, 288, 332, 332, 363, 363, 365, 365, 383, 383, 390, 390, 426, 426, 437, 437, 466, 466, 472, 472, 497, 497, 551, 551, 583, 583]}, "(0, 0, ζ)": {"ζ = 0": [0, 0, 0, 68, 72, 74, 75, 86, 93, 100, 109, 110, 113, 118, 127, 135, 139, 146, 163, 178, 189, 204, 206, 208, 213, 214, 218, 220, 227, 239, 244, 254, 256, 260, 263, 281, 312, 336, 342, 364, 373, 386, 396, 397, 403, 406, 422, 429, 430, 434, 446, 454, 462, 496, 501, 526, 546, 551, 559, 559], "ζ = 1/4*": [27, 29, 44, 65, 68, 73, 78, 85, 87, 100, 105, 105, 117, 120, 131, 140, 142, 150, 168, 177, 181, 200, 207, 207, 209, 214, 217, 221, 225, 234, 249, 252, 255, 260, 263, 273, 320, 335, 345, 361, 371, 379, 394, 400, 402, 412, 422, 422, 429, 433, 449, 459, 464, 492, 504, 522, 550, 553, 557, 560], "ζ = 1/2": [49, 49, 54, 54, 71, 71, 76, 76, 97, 97, 98, 98, 126, 126, 131, 131, 158, 158, 169, 169, 184, 184, 207, 207, 214, 214, 219, 219, 222, 222, 252, 252, 257, 257, 265, 265, 330, 330, 353, 353, 371, 371, 396, 396, 410, 410, 420, 420, 431, 431, 454, 454, 480, 480, 512, 512, 555, 555, 557, 557]}}, "density_of_states": {"bin_width_cm-1": 40, "percent_of_modes": [1, 11, 9, 9, 12, 10, 8, 1, 6, 9, 8, 5, 5, 3, 4]}, "mean_frequency_cm-1": 269, "mean_frequency_by_element_cm-1": {"Y": 186, "Bi": 105, "In": 168, "O": 355}, "debye_temperature_of_the_mean_frequency_K": 517, "widest_gap_cm-1": 13, "branch_groups": [{"branches": 36, "range_cm-1": [0, 304], "kinetic_energy_percent": {"O": 36, "Bi": 32, "In": 16, "Y": 16}}, {"branches": 20, "range_cm-1": [312, 533], "kinetic_energy_percent": {"O": 96}}, {"branches": 4, "range_cm-1": [546, 601], "kinetic_energy_percent": {"O": 96}}], "zero_point_energy_meV_per_atom": 50.1, "vibrational_free_energy_meV_per_atom": {"50 K": 50, "100 K": 47, "200 K": 33, "298 K": 11, "600 K": -97, "1000 K": -298}, "vibrational_entropy_J_per_K_mol_atoms": {"50 K": 2.7, "100 K": 8.0, "200 K": 18.0, "298 K": 25.8, "600 K": 41.7, "1000 K": 54.1}, "isochoric_heat_capacity_J_per_K_mol_atoms": {"50 K": 4.9, "100 K": 10.8, "200 K": 18.0, "298 K": 21.1, "600 K": 23.8, "1000 K": 24.5}, "isochoric_specific_heat_at_298_K_J_per_g_K": 0.294, "mean_on_site_force_constant_N_per_m": {"Y": 212, "Bi": 208, "In": 229, "O": 135}, "rms_displacement_along_one_axis_at_298_K_Å": {"Y": 0.072, "Bi": 0.081, "In": 0.067, "O": 0.095}, "rms_displacement_along_one_axis_at_0_K_Å": {"Y": 0.036, "Bi": 0.032, "In": 0.033, "O": 0.061}, "rms_displacement_by_axis_at_298_K_Å": {"Y": {"a": 0.074, "b": 0.072, "c": 0.072}, "Bi": {"a": 0.073, "b": 0.075, "c": 0.087}, "In": {"a": 0.067, "b": 0.067, "c": 0.066}, "O": {"a": 0.09, "b": 0.094, "c": 0.098}}}, "ground_state": {"method": "r²SCAN", "program": "dft", "energy_above_hull_meV_per_atom": 57, "magnetic_order": "none"}, "notes_on_the_results": {"notes": ["The zone's boundary is listed only where a wave doubles the cell. The softest mode there has 75% of its kinetic energy on Bi and 11% on O.", "The remaining notes are on the crystal's structure and ground state.", "Without spin–orbit coupling, a wide gap in r²SCAN of an oxide of Bi is typically within about 10% of the measured edge of absorption."]}, "run_times": {"this_property": ["r²SCAN single point (20 atoms, 64 k-points): 28 s on 4 vCPUs (Intel Xeon).", "r²SCAN single point, 145 runs: from 7 s (20 atoms, 64 k-points) to 87 s (40 atoms, 32 k-points) on 16 vCPUs, summing to 61 min.", "r²SCAN DFPT permittivity and Born charges with their ground state (20 atoms, 36 k-points, further k-points of its own for the field's response): 19 s on 16 vCPUs (Intel Xeon).", "phonopy, phonon spectrum and thermal properties from given force constants (20 atoms): 12 s on 4 vCPUs (Intel Xeon).", "phonopy, phonon density of states from given force constants (20 atoms): 4 s on 4 vCPUs (Intel Xeon).", "phonopy, phonon dispersion from given force constants (20 atoms): 2 s on 4 vCPUs (Intel Xeon).", "Together these used 16 vCPU-hours."]}}